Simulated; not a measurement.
{"formula": "La4RuSe3", "space_group": "P2/c", "property": "electric field gradients and quadrupole couplings", "method": {"name": "r²SCAN+rVV10", "program": "dft", "known_error": "In our tests on 74 crystals, 83 quadrupole couplings of various elements lay typically 10% from the measured ones, and within 25% four times in five, though small ones can be far off."}, "notes": ["The gradients are for atoms at rest. Vzz is the tensor's principal value of largest size. A coupling is the size of eQVzz/h, for the isotope's tabulated quadrupole moment Q (Stone, IAEA, INDC(NDS)-0833, 2021). A site's number counts its element's sites in the structure's order."], "caution": "Some of these results are doubtful; see the notes after them.", "values": {"sites": {"La1": {"Vzz_1e21_V_per_m2": -3.51, "asymmetry": 0.93, "Vzz_axis": "at 73° to its shortest bond (to Ru)", "isotope": "139La", "quadrupole_coupling_size_MHz": 17.5, "highest_NQR_line_MHz": 3.4}, "La2": {"Vzz_1e21_V_per_m2": 5.66, "asymmetry": 0.27, "Vzz_axis": "towards a neighbouring Ru", "isotope": "139La", "quadrupole_coupling_size_MHz": 28.2, "highest_NQR_line_MHz": 6.0}, "Ru": {"Vzz_1e21_V_per_m2": -11.9, "asymmetry": 0.0, "isotope": "101Ru", "quadrupole_coupling_size_MHz": 133, "highest_NQR_line_MHz": 39.9}, "Se1": {"Vzz_1e21_V_per_m2": 2.86, "asymmetry": 0.31}, "Se2": {"Vzz_1e21_V_per_m2": -3.9, "asymmetry": 0.05}, "Se3": {"Vzz_1e21_V_per_m2": 3.92, "asymmetry": 0.31}}}, "structure": {"cell": {"a": 7.64, "b": 8.595, "c": 7.371, "beta": 110.23}, "sites": [["La", "4g", 0.2287, 0.1135, -0.0038], ["La", "4g", 0.2334, 0.3522, 0.4762], ["Ru", "2e", 0, 0.1337, 0.25], ["Se", "2e", 0, 0.6204, 0.25], ["Se", "2f", 0.5, 0.3812, 0.25], ["Se", "2f", 0.5, 0.8743, 0.25]], "relaxed_in": "r²SCAN+rVV10", "starting_structure": "a calculated one from the Alexandria database"}, "ground_state": {"method": "r²SCAN+rVV10", "program": "dft", "energy_above_hull_meV_per_atom": 18, "magnetic_order": "none"}, "notes_on_the_results": {"notes": ["At Ru, Se1, Se2 and Se3, a coarser mesh of k-points may change the gradient by up to a quarter, or by 0.04 × 10²¹ V/m² where it is small.", "Where the asymmetry is near 1, Vzz's sign and axis say little."]}, "run_times": {"this_property": ["r²SCAN+rVV10 single point with electric field gradients, 2 runs (16 atoms): 23 s (192 k-points) and 28 s (432 k-points) on 16 vCPUs (AMD EPYC)."]}}